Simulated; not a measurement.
{"formula": "Ti2NbZn3", "space_group": "P4/mmm", "property": "plasma frequency and Fermi velocity", "method": {"name": "r²SCAN", "program": "The DFT code and BoltzTraP2 26.3.1", "known_error": "In our tests on 28 metals, its plasma frequencies missed the measured ones by 13% in the median and were mostly too high, most of all in the magnets Fe and FeSn, at 1.7 and 2.6 times the measured."}, "notes": ["BoltzTraP2 interpolated the bands from 756 irreducible k-points. The sums over the Fermi surface are at 300 K, without spin–orbit coupling. The plasma frequency is Drude's, unscreened. All electrons are taken to have one mean free path λ, which isn't calculated. Correlations that make electrons heavier are left out.", "These are the figures of the magnetic order that is given, and can change much with that order.", "The remaining notes are on the crystal's structure and ground state.", "r²SCAN can give a metal moments that are too large, or that the real one lacks, and can choose the wrong order."], "caution": "The crystal's structure or ground state is in some doubt; see the notes after the results.", "structure": {"cell": {"a": 2.827, "c": 11.658}, "sites": [["Ti", "2g", 0, 0, 0.3344], ["Nb", "1a", 0, 0, 0], ["Zn", "1d", 0.5, 0.5, 0.5], ["Zn", "2h", 0.5, 0.5, 0.1701]], "relaxed_in": "r²SCAN", "starting_structure": "a calculated one from the Alexandria database"}, "values": {"plasma_frequency_eV": 4.69, "rms_fermi_velocity_1e5_m_per_s": 5.22, "resistivity_times_mean_free_path_1e-16_ohm_m2": 12.2, "lowest_plasma_frequency_eV": 3.08, "highest_plasma_frequency_eV": 5.31, "resistivity_times_mean_free_path_along_best_axis_1e-16_ohm_m2": 9.54, "resistivity_times_mean_free_path_along_worst_axis_1e-16_ohm_m2": 28.4}, "ground_state": {"method": "r²SCAN", "program": "dft", "energy_above_hull_meV_per_atom": 21, "magnetic_order": "antiferromagnetic", "kind_of_order_is_decided_in_this_method": false}, "notes_on_the_results": {"notes": ["The plasma frequency is 5.31 eV in the ab plane and 3.08 along c, with a root mean square of 4.69. On their own k-mesh, these sums have 0.48 states per eV and atom at the Fermi level.", "The resistivity times λ is 9.54 × 10⁻¹⁶ Ω m² in the ab plane and 28.4 along c, with a harmonic mean of 12.2.", "The remaining notes are on the crystal's structure and ground state.", "The magnetic order is undecided, since the lowest states are too close to rank with confidence."]}, "run_times": {"this_property": ["r²SCAN single point with band energies, 7 runs (12 atoms, 648 k-points, spin-polarised): from 14 s (bands at 64 k-points) to 56 s (bands at 756 k-points) on 16 vCPUs (AMD EPYC), summing to 4.0 min.", "BoltzTraP2, band interpolation and Boltzmann transport, 4 runs (12 atoms, 18 bands): from 12 s (64 irreducible k-points) to 17 s (306 irreducible k-points) on 4 vCPUs (AMD EPYC), summing to 58 s.", "Together these used 67 vCPU-minutes."]}}